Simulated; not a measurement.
{"material": "Ni₂B on ZnSe(001)", "family": "metallic compounds on III–V and II–VI semiconductors", "design": {"semiconductor": "ZnSe", "face": "(001)", "contact": "Ni2B"}, "name": "Ni₂B on ZnSe(001)", "semiconductor": "ZnSe", "semiconductor_face": "(001)", "contact": "Ni2B", "contact_structure": "relaxed from COD 1511265", "contact_space_group": "I4/mcm", "spin": "none, so any magnetic order is left out", "terminating_element": null, "segregated_element": null, "method": "Periodic cells of alternating semiconductor and contact, each with two interfaces and its own orientation of the contact, which takes the strain. The learned potential PET-MAD chose each cell's endings and arrangement. Our DFT code then relaxed all but the semiconductor's middle in r²SCAN (PAW, 480 eV). A barrier joins r²SCAN's Fermi level to the bulk's HSE06 band edges through the electrostatic potential in that middle, with spin–orbit coupling in the valence edge. It and the interface energy are means of the cell's two interfaces. The interface energy is against the bulk semiconductor and the strained contact, whose strain energy is the learned potential's, at the chemical potentials given, which are in the middle of any range that is left free, and against the pure element for any added atoms. That with no reservoir has each cell at the potentials that favour it least, of those that the two crystals allow. A relaxation has settled once its forces are under 0.12 eV/Å and the next step promises under 0.03 eV, or once they are under 0.35 eV/Å and two steps have gained under 0.03 eV.", "check_against_measurements": {"summary": "This method failed its comparison with measurements on such contacts. Against 47 published barriers of cleanly laid contacts on III–V crystals, nearly all pure metals and two on an antimony-covered face, it was 0.30 eV off (root mean square), and 0.19 eV too low on average. The difference between two contacts on one crystal was 0.22 eV off, which is worse than the 0.17 eV of predicting none, though the difference between two semiconductors under one metal did beat that. These compounds, the ordered alloys and interface energies are unchecked. So these values are this method's, and aren't known to be a real contact's.", "properties": {}}, "notes": ["every interface is clean and at 0 K; the search lets the outer 3 to 4 Å of each crystal mix, which for a reactive metal can take up most or all of the contact, as that may be only 11 Å thick", "the search is short and can miss the lowest arrangement, and the barriers have no image lowering or band bending", "the k-mesh is shifted to leave out the zone's centre, so states at a band's very edge aren't sampled; a negative barrier means that the Fermi level lies in the band, and its size is rough", "VASP supplied the band edges' small steps from the k-mesh to the true extrema, and the spin–orbit shift", "the comparison with measurements above has no II–VI crystal; in a separate one, electron barriers on ZnS, ZnTe and CdTe were nearly 0.4 eV too low"], "caution": "Some of these results are doubtful; see the notes after them.", "electron_barrier_eV": 1.38, "hole_barrier_eV": 0.91, "hse06_band_gap_eV": 2.29, "interface_energy_J_per_m2": 1.84, "interface_energy_with_no_reservoir_J_per_m2": 2.41, "values_are": "means over the cells", "cells_without_a_result": 0, "barrier_standard_error_eV": 0.24, "barrier_standard_error_is": "from the difference between a cell's two interfaces", "chemical_potentials_against_the_elements_eV": {"Zn": -0.85, "Se": -0.85, "Ni": -0.22, "B": -0.43}, "cells": [{"contact_face": "(101)", "contact_strains_percent": [4.2, -3.5], "area_angstrom2": 96.3, "formula": "B52Ni108Se48Zn45", "electron_barrier_eV": 1.26, "hole_barrier_eV": 1.03, "interface_energy_J_per_m2": 1.83, "rough_electron_barriers_at_the_semiconductors_upper_and_lower_faces_from_the_field_in_its_middle_eV": [1.61, 0.9], "k_mesh": [4, 2, 1], "largest_force_eV_per_angstrom": 0.036, "relaxation_settled": true, "thickest_mixed_layer_angstrom": 0.0, "contact_atoms": 160, "contact_atoms_over_3.6_angstrom_from_the_semiconductors": 109, "structure_from_the_learned_potential": {"lattice_angstrom": [[8.015, 0.0, 0.0], [0.0, 12.022, 0.0], [2.67, 1.765, 37.004]], "species": ["Ni", "Ni", "Ni", "Ni", "Ni", "Ni", "Ni", "Ni", "Ni", "Ni", "Ni", "Ni", "B", "B", "B", "B", "B", "B", "Ni", "Ni", "Ni", "Ni", "Ni", "Ni", "Ni", "Ni", "Ni", "Ni", "Ni", "B", "B", "B", "B", "Ni", "B", "B", "Ni", "Ni", "Ni", "Ni", "Ni", "Ni", "Zn", "Zn", "Zn", "Zn", "Se", "Se", "Se", "Se", "Se", "Se", "Zn", "Zn", "Zn", "Zn", "Zn", "Zn", "Se", "Se", "Se", "Se", "Se", "Se", "Zn", "Zn", "Zn", "Zn", "Zn", "Zn", "Se", "Se", "Se", "Se", "Se", "Se", "Zn", "Zn", "Zn", "Zn", "Zn", "Zn", "Se", "Se", "Se", "Se", "Se", "Se", "Zn", "Zn", "Zn", "Zn", "Zn", "Zn", "Se", "Se", "Se", "Se", "Se", "Se", "Zn", "Zn", "Zn", "Zn", "Zn", "Zn", "Se", "Se", "Se", "Se", "Se", "Se", "Zn", "Zn", "Zn", "Zn", "Zn", "Zn", "Se", "Se", "Se", "Se", "Se", "Se", "Zn", "Zn", "Zn", "Zn", "Se", "Se", "Se", "Se", "Se", "Se", "Zn", "Ni", "Ni", "Ni", "Ni", "Ni", "Ni", "Ni", "Ni", "B", "B", "B", "Ni", "B", "Ni", "Ni", "Ni", "Ni", "Ni", "Ni", "Ni", "Ni", "Ni", "B", "B", "B", "B", "B", "B", "Ni", "Ni", "Ni", "Ni", "Ni", "Ni", "Ni", "Ni", "Ni", "Ni", "Ni", "Ni", "B", "B", "B", "B", "B", "B", "Ni", "Ni", "Ni", "Ni", "Ni", "Ni", "Ni", "Ni", "Ni", "Ni", "Ni", "Ni", "B", "B", "B", "B", "B", "B", "Ni", "Ni", "Ni", "Ni", "Ni", "Ni", "Ni", "Ni", "Ni", "Ni", "Ni", "Ni", "B", "B", "B", "B", "B", "B", "Ni", "Ni", "Ni", "Ni", "Ni", "Ni", "Ni", "Ni", "Ni", "Ni", "Ni", "Ni", "B", "B", "B", "B", "B", "B", "Ni", "Ni", "Ni", "Ni", "Ni", "Ni", "Ni", "Ni", "Ni", "Ni", "Ni", "Ni", "B", "B", "B", "B", "B", "B"], "cartesian_positions_angstrom": [[3.18, 5.553, -14.091], [7.186, 5.554, -14.091], [0.446, 9.544, -14.098], [4.452, 9.545, -14.099], [5.811, 1.53, -14.069], [1.803, 1.53, -14.07], [1.991, 3.685, -13.09], [5.998, 3.686, -13.09], [0.519, 11.7, -13.093], [4.526, 11.699, -13.093], [7.27, 7.687, -13.06], [3.262, 7.687, -13.06], [4.034, 4.13, -12.679], [8.041, 4.13, -12.681], [5.284, 8.159, -12.682], [1.277, 8.159, -12.681], [2.552, 0.155, -12.659], [6.559, 0.154, -12.658], [1.18, 6.031, -12.489], [5.187, 6.03, -12.49], [6.411, 10.019, -12.497], [2.404, 10.019, -12.499], [7.803, 1.982, -12.459], [3.797, 1.982, -12.458], [3.182, 5.412, -11.357], [7.189, 5.413, -11.358], [4.38, 9.423, -11.358], [0.373, 9.423, -11.358], [1.746, 1.367, -11.263], [1.394, 11.342, -11.358], [5.401, 11.342, -11.358], [2.963, 3.345, -11.315], [6.97, 3.345, -11.316], [5.754, 1.366, -11.261], [4.197, 7.355, -11.291], [0.189, 7.355, -11.29], [1.034, 3.746, -10.912], [5.042, 3.746, -10.911], [6.266, 7.816, -10.881], [2.259, 7.816, -10.881], [3.514, 11.794, -10.89], [7.522, 11.794, -10.89], [5.194, 5.926, -9.815], [1.186, 5.926, -9.815], [2.285, 9.988, -9.774], [6.293, 9.988, -9.774], [6.436, 0.189, -8.668], [2.429, 0.188, -8.668], [1.515, 3.896, -8.534], [5.523, 3.897, -8.534], [2.075, 7.951, -8.411], [6.082, 7.951, -8.411], [0.317, 0.054, -7.177], [4.324, 0.054, -7.177], [7.601, 3.968, -7.128], [3.594, 3.968, -7.128], [0.057, 8.0, -6.988], [4.064, 8.0, -6.988], [4.002, 1.997, -5.684], [3.966, 5.959, -5.672], [4.061, 10.074, -5.716], [-0.005, 1.997, -5.684], [-0.041, 5.959, -5.672], [0.054, 10.074, -5.716], [6.011, 10.018, -4.25], [6.011, 2.004, -4.25], [6.011, 6.011, -4.25], [2.004, 10.018, -4.25], [2.004, 2.004, -4.25], [2.004, 6.011, -4.25], [6.011, 12.022, -2.834], [6.011, 4.007, -2.834], [6.011, 8.014, -2.834], [2.004, 12.022, -2.834], [2.004, 4.007, -2.834], [2.004, 8.014, -2.834], [0.0, 8.014, -1.417], [0.0, 0.0, -1.417], [0.0, 4.007, -1.417], [4.007, 8.014, -1.417], [4.007, 0.0, -1.417], [4.007, 4.007, -1.417], [0.0, 10.018, 0.0], [0.0, 2.004, 0.0], [0.0, 6.011, 0.0], [4.007, 10.018, 0.0], [4.007, 2.004, 0.0], [4.007, 6.011, 0.0], [2.004, 6.011, 1.417], [2.004, 10.018, 1.417], [2.004, 2.004, 1.417], [6.011, 6.011, 1.417], [6.011, 10.018, 1.417], [6.011, 2.004, 1.417], [2.004, 8.014, 2.834], [2.004, 12.022, 2.834], [2.004, 4.007, 2.834], [6.011, 8.014, 2.834], [6.011, 12.022, 2.834], [6.011, 4.007, 2.834], [4.007, 4.007, 4.25], [4.007, 8.014, 4.25], [4.007, 0.0, 4.25], [0.0, 4.007, 4.25], [0.0, 8.014, 4.25], [0.0, 0.0, 4.25], [3.98, 6.002, 5.667], [3.98, 10.022, 5.639], [3.998, 2.008, 5.683], [0.019, 6.011, 5.664], [-0.028, 10.017, 5.657], [0.017, 2.003, 5.656], [6.036, 2.097, 7.072], [5.965, 9.884, 7.061], [1.988, 9.907, 7.058], [6.014, 6.001, 7.078], [1.988, 2.134, 7.125], [1.997, 6.016, 7.171], [1.974, -0.018, 8.428], [6.29, 4.029, 8.532], [5.997, 11.997, 8.428], [5.714, 7.96, 8.498], [2.056, 8.036, 8.577], [1.9, 4.033, 8.666], [7.867, 8.319, 9.294], [4.117, 3.758, 9.266], [3.975, 0.107, 9.764], [7.987, 11.988, 9.817], [7.496, 9.934, 11.191], [4.491, 2.034, 11.212], [6.192, 5.948, 11.61], [0.626, 1.766, 11.442], [2.189, 6.627, 11.696], [3.369, 10.636, 11.82], [7.958, 3.977, 12.258], [6.47, 1.965, 12.677], [2.705, 2.39, 12.693], [5.475, 10.146, 12.69], [8.153, 6.369, 12.775], [1.252, 10.114, 12.754], [4.162, 6.212, 12.805], [3.26, 8.52, 13.013], [4.498, 0.413, 13.104], [1.18, 8.11, 13.171], [5.21, 8.073, 13.164], [3.827, 4.035, 13.234], [7.229, 8.572, 13.232], [6.427, 12.018, 13.255], [2.016, 4.716, 13.26], [0.39, 0.463, 13.344], [5.783, 4.424, 13.324], [3.289, 10.665, 14.314], [0.713, 2.706, 14.312], [6.115, 6.692, 14.332], [4.652, 2.563, 14.361], [2.115, 6.78, 14.415], [7.335, 10.652, 14.423], [6.704, 3.113, 14.55], [8.111, 7.252, 14.627], [2.698, 3.214, 14.583], [5.334, 11.207, 14.592], [4.138, 7.267, 14.597], [1.356, 11.208, 14.587], [7.842, 5.008, 14.813], [2.471, 1.037, 14.797], [5.206, 9.08, 14.887], [1.206, 9.092, 14.948], [6.51, 1.046, 14.955], [3.88, 5.094, 14.968], [4.414, 0.451, 15.964], [1.792, 4.471, 15.968], [5.84, 4.429, 15.979], [0.48, 0.438, 15.992], [7.152, 8.472, 16.001], [3.181, 8.468, 16.007], [1.611, 2.317, 16.126], [2.921, 6.327, 16.272], [4.244, 10.361, 16.159], [5.562, 2.315, 16.23], [6.976, 6.286, 16.182], [8.239, 10.327, 16.27], [3.595, 2.81, 16.512], [4.991, 6.799, 16.492], [6.249, 10.822, 16.542], [7.636, 2.784, 16.458], [0.944, 6.809, 16.511], [2.28, 10.816, 16.5], [3.792, 4.947, 17.566], [5.11, 8.948, 17.566], [6.44, 0.945, 17.558], [7.796, 4.926, 17.548], [1.116, 8.952, 17.573], [2.427, 0.941, 17.55], [4.45, 1.421, 17.842], [5.818, 5.414, 17.848], [7.135, 9.433, 17.862], [0.445, 1.417, 17.855], [1.803, 5.419, 17.851], [3.131, 9.434, 17.869], [5.596, 3.286, 18.076], [6.938, 7.274, 18.066], [8.26, 11.308, 18.089], [1.577, 3.268, 18.047], [2.939, 7.298, 18.093], [4.244, 11.299, 18.064], [3.55, 2.716, 19.194], [4.911, 6.717, 19.197], [6.217, 10.724, 19.198], [7.567, 2.717, 19.197], [0.895, 6.717, 19.194], [2.218, 10.727, 19.199], [3.341, 0.58, 19.392], [4.695, 4.586, 19.41], [6.03, 8.582, 19.401], [7.342, 0.581, 19.411], [0.697, 4.581, 19.392], [2.016, 8.585, 19.425], [5.361, 1.052, 19.706], [6.727, 5.053, 19.712], [8.048, 9.065, 19.716], [1.358, 1.05, 19.711], [2.713, 5.054, 19.714], [4.046, 9.065, 19.72], [5.522, 3.2, 20.754], [6.885, 7.201, 20.752], [8.19, 11.213, 20.751], [1.515, 3.2, 20.755], [2.878, 7.201, 20.754], [4.183, 11.215, 20.749], [6.199, 11.688, 21.068], [7.549, 3.662, 21.082], [0.891, 7.675, 21.074], [2.192, 11.686, 21.072], [3.542, 3.662, 21.078], [4.899, 7.673, 21.077], [7.324, 1.53, 21.281], [0.684, 5.535, 21.278], [2.004, 9.546, 21.285], [3.316, 1.528, 21.276], [4.694, 5.538, 21.282], [6.01, 9.543, 21.281], [5.278, 0.951, 22.407], [6.667, 4.965, 22.418], [7.984, 8.97, 22.407], [1.273, 0.952, 22.409], [2.659, 4.964, 22.417], [3.978, 8.97, 22.408], [5.098, 10.857, 22.597], [6.452, 2.87, 22.585], [7.82, 6.851, 22.611], [1.089, 10.858, 22.601], [2.446, 2.869, 22.582], [3.811, 6.851, 22.615]]}, "structure_relaxed_in_r2scan": {"lattice_angstrom": [[8.015, 0.0, 0.0], [0.0, 12.022, 0.0], [2.702, 1.826, 36.978]], "species": ["Ni", "Ni", "Ni", "Ni", "Ni", "Ni", "Ni", "Ni", "Ni", "Ni", "Ni", "Ni", "B", "B", "B", "B", "B", "B", "Ni", "Ni", "Ni", "Ni", "Ni", "Ni", "Ni", "Ni", "Ni", "Ni", "Ni", "B", "B", "B", "B", "Ni", "B", "B", "Ni", "Ni", "Ni", "Ni", "Ni", "Ni", "Zn", "Zn", "Zn", "Zn", "Se", "Se", "Se", "Se", "Se", "Se", "Zn", "Zn", "Zn", "Zn", "Zn", "Zn", "Se", "Se", "Se", "Se", "Se", "Se", "Zn", "Zn", "Zn", "Zn", "Zn", "Zn", "Se", "Se", "Se", "Se", "Se", "Se", "Zn", "Zn", "Zn", "Zn", "Zn", "Zn", "Se", "Se", "Se", "Se", "Se", "Se", "Zn", "Zn", "Zn", "Zn", "Zn", "Zn", "Se", "Se", "Se", "Se", "Se", "Se", "Zn", "Zn", "Zn", "Zn", "Zn", "Zn", "Se", "Se", "Se", "Se", "Se", "Se", "Zn", "Zn", "Zn", "Zn", "Zn", "Zn", "Se", "Se", "Se", "Se", "Se", "Se", "Zn", "Zn", "Zn", "Zn", "Se", "Se", "Se", "Se", "Se", "Se", "Zn", "Ni", "Ni", "Ni", "Ni", "Ni", "Ni", "Ni", "Ni", "B", "B", "B", "Ni", "B", "Ni", "Ni", "Ni", "Ni", "Ni", "Ni", "Ni", "Ni", "Ni", "B", "B", "B", "B", "B", "B", "Ni", "Ni", "Ni", "Ni", "Ni", "Ni", "Ni", "Ni", "Ni", "Ni", "Ni", "Ni", "B", "B", "B", "B", "B", "B", "Ni", "Ni", "Ni", "Ni", "Ni", "Ni", "Ni", "Ni", "Ni", "Ni", "Ni", "Ni", "B", "B", "B", "B", "B", "B", "Ni", "Ni", "Ni", "Ni", "Ni", "Ni", "Ni", "Ni", "Ni", "Ni", "Ni", "Ni", "B", "B", "B", "B", "B", "B", "Ni", "Ni", "Ni", "Ni", "Ni", "Ni", "Ni", "Ni", "Ni", "Ni", "Ni", "Ni", "B", "B", "B", "B", "B", "B", "Ni", "Ni", "Ni", "Ni", "Ni", "Ni", "Ni", "Ni", "Ni", "Ni", "Ni", "Ni", "B", "B", "B", "B", "B", "B"], "cartesian_positions_angstrom": [[3.163, 5.528, -14.076], [7.17, 5.526, -14.074], [0.429, 9.523, -14.084], [4.436, 9.524, -14.084], [5.792, 1.511, -14.063], [1.785, 1.513, -14.061], [1.972, 3.666, -13.071], [5.976, 3.665, -13.072], [0.517, 11.68, -13.089], [4.524, 11.68, -13.089], [7.26, 7.665, -13.046], [3.253, 7.664, -13.047], [4.024, 4.135, -12.694], [8.031, 4.134, -12.693], [5.282, 8.161, -12.698], [1.275, 8.159, -12.697], [2.555, 0.142, -12.688], [6.562, 0.143, -12.687], [1.173, 6.025, -12.476], [5.182, 6.028, -12.48], [6.411, 10.017, -12.492], [2.405, 10.016, -12.494], [7.782, 1.984, -12.474], [3.776, 1.984, -12.471], [3.181, 5.416, -11.356], [7.186, 5.413, -11.354], [4.383, 9.426, -11.354], [0.376, 9.426, -11.355], [1.734, 1.369, -11.297], [1.402, 11.352, -11.358], [5.409, 11.353, -11.357], [2.958, 3.357, -11.324], [6.964, 3.353, -11.325], [5.743, 1.37, -11.294], [4.2, 7.365, -11.303], [0.191, 7.364, -11.303], [1.019, 3.751, -10.902], [5.027, 3.752, -10.901], [6.268, 7.832, -10.868], [2.261, 7.832, -10.87], [3.512, 11.813, -10.901], [7.521, 11.813, -10.901], [5.186, 5.939, -9.82], [1.178, 5.938, -9.82], [2.267, 10.019, -9.764], [6.274, 10.019, -9.763], [6.447, 0.206, -8.646], [2.44, 0.205, -8.646], [1.536, 3.905, -8.541], [5.543, 3.906, -8.541], [2.063, 7.971, -8.406], [6.07, 7.972, -8.404], [0.336, 0.051, -7.173], [4.342, 0.051, -7.172], [7.614, 3.966, -7.129], [3.607, 3.966, -7.129], [0.047, 8.005, -6.98], [4.053, 8.006, -6.98], [4.005, 2.0, -5.676], [3.97, 5.96, -5.67], [4.059, 10.073, -5.703], [-0.002, 2.0, -5.676], [-0.037, 5.959, -5.67], [0.052, 10.073, -5.703], [6.011, 10.018, -4.25], [6.011, 2.004, -4.25], [6.011, 6.011, -4.25], [2.004, 10.018, -4.25], [2.004, 2.004, -4.25], [2.004, 6.011, -4.25], [6.011, 12.022, -2.834], [6.011, 4.007, -2.834], [6.011, 8.014, -2.834], [2.004, 12.022, -2.834], [2.004, 4.007, -2.834], [2.004, 8.014, -2.834], [0.0, 8.014, -1.417], [0.0, 0.0, -1.417], [0.0, 4.007, -1.417], [4.007, 8.014, -1.417], [4.007, 0.0, -1.417], [4.007, 4.007, -1.417], [0.0, 10.018, 0.0], [0.0, 2.004, 0.0], [0.0, 6.011, 0.0], [4.007, 10.018, 0.0], [4.007, 2.004, 0.0], [4.007, 6.011, 0.0], [2.004, 6.011, 1.417], [2.004, 10.018, 1.417], [2.004, 2.004, 1.417], [6.011, 6.011, 1.417], [6.011, 10.018, 1.417], [6.011, 2.004, 1.417], [2.004, 8.014, 2.834], [2.004, 12.022, 2.834], [2.004, 4.007, 2.834], [6.011, 8.014, 2.834], [6.011, 12.022, 2.834], [6.011, 4.007, 2.834], [4.007, 4.007, 4.25], [4.007, 8.014, 4.25], [4.007, 0.0, 4.25], [0.0, 4.007, 4.25], [0.0, 8.014, 4.25], [0.0, 0.0, 4.25], [3.98, 6.001, 5.666], [3.977, 10.02, 5.639], [3.999, 2.009, 5.683], [0.014, 6.01, 5.663], [-0.032, 10.014, 5.657], [0.018, 2.003, 5.655], [6.036, 2.095, 7.065], [5.963, 9.863, 7.059], [1.984, 9.892, 7.054], [6.01, 6.006, 7.076], [1.986, 2.133, 7.118], [1.993, 6.022, 7.159], [1.962, -0.028, 8.422], [6.295, 4.024, 8.531], [6.0, 11.988, 8.411], [5.697, 7.954, 8.515], [2.058, 8.03, 8.592], [1.89, 4.036, 8.654], [7.861, 8.294, 9.299], [4.113, 3.776, 9.236], [3.973, 0.132, 9.726], [7.974, 11.991, 9.823], [7.482, 9.925, 11.211], [4.474, 2.009, 11.22], [6.17, 5.901, 11.616], [0.603, 1.763, 11.451], [2.165, 6.671, 11.722], [3.356, 10.638, 11.857], [7.938, 3.96, 12.286], [6.462, 1.945, 12.686], [2.7, 2.371, 12.696], [5.475, 10.146, 12.716], [8.143, 6.342, 12.761], [1.251, 10.095, 12.764], [4.153, 6.211, 12.799], [3.261, 8.517, 13.063], [4.511, 0.405, 13.116], [1.18, 8.086, 13.173], [5.203, 8.061, 13.183], [3.809, 3.999, 13.255], [7.225, 8.547, 13.223], [6.438, 11.996, 13.258], [1.993, 4.666, 13.299], [0.399, 0.44, 13.344], [5.761, 4.396, 13.337], [3.289, 10.663, 14.326], [0.693, 2.663, 14.32], [6.104, 6.664, 14.323], [4.633, 2.546, 14.38], [2.113, 6.745, 14.404], [7.336, 10.626, 14.426], [6.691, 3.095, 14.584], [8.108, 7.223, 14.639], [2.684, 3.19, 14.623], [5.344, 11.19, 14.622], [4.13, 7.246, 14.624], [1.35, 11.182, 14.626], [7.833, 5.003, 14.792], [2.473, 1.034, 14.791], [5.195, 9.078, 14.896], [1.21, 9.074, 14.943], [6.504, 1.041, 14.953], [3.875, 5.09, 14.966], [4.41, 0.434, 15.958], [1.777, 4.465, 15.969], [5.837, 4.416, 15.979], [0.477, 0.438, 15.987], [7.149, 8.459, 15.982], [3.167, 8.453, 16.002], [1.609, 2.304, 16.153], [2.931, 6.327, 16.272], [4.238, 10.339, 16.2], [5.568, 2.304, 16.242], [6.978, 6.286, 16.188], [8.258, 10.329, 16.259], [3.594, 2.813, 16.518], [4.998, 6.799, 16.495], [6.254, 10.814, 16.538], [7.634, 2.782, 16.477], [0.954, 6.813, 16.509], [2.283, 10.819, 16.509], [3.792, 4.944, 17.557], [5.116, 8.941, 17.562], [6.439, 0.931, 17.555], [7.8, 4.925, 17.541], [1.115, 8.948, 17.568], [2.433, 0.936, 17.55], [4.456, 1.421, 17.835], [5.823, 5.415, 17.838], [7.138, 9.431, 17.852], [0.453, 1.416, 17.844], [1.807, 5.42, 17.847], [3.143, 9.44, 17.856], [5.598, 3.285, 18.076], [6.956, 7.284, 18.061], [8.264, 11.304, 18.082], [1.588, 3.278, 18.051], [2.948, 7.298, 18.092], [4.262, 11.31, 18.074], [3.553, 2.719, 19.185], [4.924, 6.721, 19.183], [6.226, 10.723, 19.191], [7.572, 2.718, 19.182], [0.904, 6.719, 19.184], [2.226, 10.728, 19.187], [3.344, 0.584, 19.401], [4.7, 4.592, 19.41], [6.038, 8.587, 19.404], [7.344, 0.577, 19.412], [0.699, 4.586, 19.394], [2.025, 8.591, 19.42], [5.365, 1.063, 19.705], [6.732, 5.063, 19.702], [8.055, 9.072, 19.714], [1.358, 1.055, 19.703], [2.719, 5.066, 19.708], [4.052, 9.074, 19.716], [5.535, 3.21, 20.742], [6.895, 7.208, 20.742], [8.202, 11.218, 20.745], [1.527, 3.207, 20.741], [2.888, 7.21, 20.744], [4.194, 11.222, 20.744], [6.216, 11.71, 21.046], [7.565, 3.688, 21.055], [0.905, 7.696, 21.058], [2.207, 11.708, 21.05], [3.558, 3.688, 21.056], [4.913, 7.697, 21.056], [7.34, 1.552, 21.268], [0.7, 5.557, 21.27], [2.022, 9.569, 21.278], [3.331, 1.55, 21.266], [4.711, 5.563, 21.271], [6.026, 9.567, 21.279], [5.292, 0.977, 22.388], [6.682, 4.991, 22.397], [7.999, 8.991, 22.394], [1.286, 0.975, 22.389], [2.676, 4.992, 22.395], [3.991, 8.989, 22.397], [5.11, 10.88, 22.592], [6.461, 2.889, 22.571], [7.834, 6.878, 22.601], [1.103, 10.88, 22.594], [2.454, 2.889, 22.568], [3.825, 6.877, 22.605]]}}, {"contact_face": "(310)", "contact_strains_percent": [2.0, -4.1], "area_angstrom2": 96.3, "formula": "B42Ni94Se54Zn48", "electron_barrier_eV": 1.24, "hole_barrier_eV": 1.05, "interface_energy_J_per_m2": 1.93, "rough_electron_barriers_at_the_semiconductors_upper_and_lower_faces_from_the_field_in_its_middle_eV": [0.62, 1.87], "k_mesh": [4, 2, 1], "largest_force_eV_per_angstrom": 0.049, "relaxation_settled": true, "thickest_mixed_layer_angstrom": 1.3, "contact_atoms": 136, "contact_atoms_over_3.6_angstrom_from_the_semiconductors": 87, "structure_from_the_learned_potential": {"lattice_angstrom": [[-8.015, 0.0, 0.0], [-4.007, -12.022, 0.0], [2.114, 2.371, 37.022]], "species": ["Ni", "Ni", "Ni", "Ni", "Ni", "Ni", "Ni", "Ni", "Ni", "Ni", "Ni", "Ni", "B", "B", "B", "B", "B", "B", "Ni", "Ni", "Ni", "Ni", "Ni", "Ni", "Ni", "Ni", "Ni", "Ni", "Ni", "B", "B", "Ni", "B", "Ni", "Zn", "Ni", "Zn", "Ni", "Ni", "Ni", "Se", "Se", "Se", "Se", "Se", "Se", "Zn", "Zn", "Zn", "Zn", "Se", "Se", "Se", "Se", "Se", "Se", "Zn", "Zn", "Zn", "Zn", "Zn", "Zn", "Se", "Se", "Se", "Se", "Se", "Se", "Zn", "Zn", "Zn", "Zn", "Zn", "Zn", "Se", "Se", "Se", "Se", "Se", "Se", "Zn", "Zn", "Zn", "Zn", "Zn", "Zn", "Se", "Se", "Se", "Se", "Se", "Se", "Zn", "Zn", "Zn", "Zn", "Zn", "Zn", "Se", "Se", "Se", "Se", "Se", "Se", "Zn", "Zn", "Zn", "Zn", "Zn", "Zn", "Se", "Se", "Se", "Se", "Se", "Se", "Zn", "Zn", "Zn", "Zn", "Zn", "Zn", "Se", "Se", "Se", "Se", "Se", "Se", "Zn", "Zn", "Zn", "Zn", "Zn", "Zn", "Se", "Se", "Se", "Se", "Se", "Se", "Ni", "Ni", "Ni", "Ni", "Ni", "B", "B", "B", "Ni", "Ni", "Ni", "Ni", "Ni", "Ni", "Ni", "Ni", "Ni", "Ni", "Ni", "Ni", "B", "B", "B", "B", "B", "B", "Ni", "Ni", "Ni", "Ni", "Ni", "Ni", "Ni", "Ni", "Ni", "Ni", "Ni", "Ni", "B", "B", "B", "B", "B", "B", "Ni", "Ni", "Ni", "Ni", "Ni", "Ni", "Ni", "Ni", "Ni", "Ni", "Ni", "Ni", "B", "B", "B", "B", "B", "B", "Ni", "Ni", "Ni", "Ni", "Ni", "Ni", "Ni", "Ni", "Ni", "Ni", "Ni", "Ni", "B", "B", "B", "B", "B", "B", "Ni", "Ni", "Ni", "Ni", "Ni", "Ni", "Ni", "Ni", "Ni", "Ni", "Ni", "Ni", "B", "B", "B", "B", "B", "B"], "cartesian_positions_angstrom": [[-9.42, -9.861, -15.829], [-4.081, -1.84, -15.826], [-3.844, -10.544, -15.85], [-2.715, -5.87, -15.806], [-5.116, -6.526, -15.838], [-6.528, -2.524, -15.832], [-7.154, -7.019, -14.848], [-5.861, -11.011, -14.792], [-2.903, -3.699, -14.754], [-8.545, -3.041, -14.729], [-8.3, -11.704, -14.722], [-9.588, -7.728, -14.664], [-5.733, -1.08, -14.55], [-10.964, -9.203, -14.515], [-3.568, -7.28, -14.52], [-4.988, -3.248, -14.518], [-4.35, -5.1, -14.513], [-10.338, -11.228, -14.499], [-7.483, -9.314, -14.351], [-8.815, -5.364, -14.327], [-2.156, -1.273, -14.327], [-4.935, -8.658, -14.29], [-6.365, -4.674, -14.287], [-7.707, -0.649, -14.309], [-4.252, -1.797, -13.388], [-2.854, -5.907, -13.309], [-6.552, -2.461, -13.306], [-9.496, -9.9, -13.274], [-3.836, -10.532, -13.236], [-5.215, -11.971, -13.178], [-6.448, -7.987, -13.209], [-5.195, -6.491, -13.207], [-7.266, -6.064, -13.064], [-4.491, -4.068, -12.626], [-1.989, -3.204, -12.559], [-8.224, -7.787, -12.516], [-7.33, -11.836, -12.412], [-7.857, -4.25, -12.391], [-6.046, -9.717, -12.293], [-4.84, -11.976, -11.316], [-7.79, -2.107, -11.346], [-8.24, -9.804, -11.246], [-4.066, -5.924, -11.212], [-3.907, -2.202, -11.186], [-3.997, -9.787, -11.131], [-8.149, -6.027, -10.97], [-6.124, -9.952, -9.658], [-6.052, -6.014, -9.701], [-5.981, -2.007, -9.615], [-2.155, -5.994, -9.378], [-1.93, -0.107, -8.725], [-9.97, -11.891, -8.625], [-10.068, -8.171, -8.509], [-2.024, -3.813, -8.527], [-6.041, -7.98, -8.322], [-6.004, -4.037, -8.333], [-11.966, -12.019, -7.233], [-3.985, -0.023, -7.239], [-8.131, -3.99, -7.043], [-8.164, -8.022, -7.026], [-3.926, -8.044, -7.006], [-3.898, -3.986, -7.02], [-8.028, -6.006, -5.633], [-8.018, -1.959, -5.672], [-4.005, -6.012, -5.628], [-3.997, -1.956, -5.659], [-8.007, -10.067, -5.678], [-4.01, -10.075, -5.656], [-6.011, -10.018, -4.25], [-6.011, -6.011, -4.25], [-10.018, -10.018, -4.25], [-2.004, -6.011, -4.25], [-2.004, -2.004, -4.25], [-6.011, -2.004, -4.25], [-6.011, -8.014, -2.834], [-6.011, -4.007, -2.834], [-10.018, -8.014, -2.834], [-2.004, -4.007, -2.834], [-2.004, 0.0, -2.834], [-6.011, 0.0, -2.834], [0.0, 0.0, -1.417], [-4.007, -8.014, -1.417], [-4.007, 0.0, -1.417], [-8.014, -8.014, -1.417], [-8.014, -4.007, -1.417], [-4.007, -4.007, -1.417], [-4.007, -10.018, 0.0], [-4.007, -6.011, 0.0], [-8.014, -10.018, 0.0], [-8.014, -6.011, 0.0], [-8.014, -2.004, 0.0], [-4.007, -2.004, 0.0], [-6.011, -2.004, 1.417], [-10.018, -10.018, 1.417], [-2.004, -2.004, 1.417], [-6.011, -10.018, 1.417], [-6.011, -6.011, 1.417], [-2.004, -6.011, 1.417], [-6.011, 0.0, 2.834], [-10.018, -8.014, 2.834], [-2.004, 0.0, 2.834], [-6.011, -8.014, 2.834], [-6.011, -4.007, 2.834], [-2.004, -4.007, 2.834], [-4.007, -4.007, 4.25], [-4.007, 0.0, 4.25], [-8.014, -4.007, 4.25], [0.0, 0.0, 4.25], [-4.007, -8.014, 4.25], [-8.014, -8.014, 4.25], [-3.998, -1.992, 5.688], [-8.014, -10.018, 5.69], [-8.012, -2.0, 5.678], [-4.008, -10.023, 5.668], [-4.017, -6.015, 5.673], [-8.025, -6.019, 5.697], [-10.032, -10.028, 7.072], [-6.01, -1.984, 7.073], [-5.997, -10.018, 7.077], [-6.007, -6.029, 7.086], [-1.99, -1.989, 7.09], [-2.028, -6.027, 7.088], [-6.049, -3.997, 8.472], [-2.055, -4.009, 8.499], [-10.019, -8.046, 8.52], [-5.952, -8.038, 8.532], [-5.981, -11.999, 8.537], [-10.041, -12.007, 8.542], [-4.065, -3.831, 9.863], [-8.013, -8.116, 9.901], [-8.049, -4.071, 9.891], [-8.002, -11.974, 9.91], [-3.98, -8.015, 9.963], [-8.007, -0.036, 10.007], [-7.732, -6.092, 11.164], [-8.57, -2.063, 11.283], [-7.731, -10.036, 11.317], [-4.572, -1.924, 11.342], [-3.65, -5.904, 11.424], [-11.193, -10.357, 11.881], [-3.687, -8.137, 12.412], [-6.634, -2.35, 12.487], [-5.754, -6.207, 12.501], [-4.603, -4.032, 12.538], [-1.925, -3.756, 12.869], [-4.688, -9.862, 13.176], [-6.43, -4.147, 13.255], [-5.397, -8.028, 13.287], [-6.663, -9.531, 13.292], [-9.007, -10.126, 13.289], [-7.984, -5.482, 13.334], [-2.297, -6.143, 13.344], [-1.192, -1.427, 13.436], [-3.594, -2.005, 13.434], [-7.988, -3.331, 14.339], [-5.494, -11.293, 14.387], [-6.885, -7.364, 14.393], [-11.083, -10.695, 14.366], [-4.316, -6.709, 14.437], [-5.565, -2.725, 14.544], [-9.473, -4.761, 14.565], [-8.267, -8.77, 14.562], [-2.828, -0.672, 14.6], [-8.861, -6.877, 14.585], [-7.513, -10.875, 14.605], [-2.088, -2.799, 14.614], [-10.277, -8.294, 14.722], [-4.888, -0.288, 14.777], [-3.514, -4.292, 14.821], [-7.228, -1.002, 14.861], [-5.932, -5.03, 14.926], [-4.68, -8.983, 14.96], [-9.114, -10.148, 15.852], [-1.262, -1.428, 15.923], [-7.974, -5.477, 15.921], [-3.68, -2.122, 15.914], [-6.71, -9.479, 15.928], [-2.37, -6.153, 15.895], [-10.459, -11.666, 16.118], [-3.748, -7.632, 16.185], [-5.021, -3.706, 16.217], [-5.762, -1.552, 16.198], [-11.108, -9.618, 16.155], [-4.394, -5.604, 16.2], [-6.921, -11.775, 16.475], [-8.285, -7.766, 16.442], [-1.539, -3.744, 16.411], [-4.468, -11.106, 16.475], [-5.81, -7.095, 16.483], [-7.106, -3.086, 16.502], [-7.336, -0.93, 17.505], [-4.686, -8.954, 17.495], [-5.99, -4.955, 17.515], [-4.912, -0.255, 17.516], [-10.263, -8.279, 17.502], [-3.519, -4.269, 17.528], [-8.704, -2.412, 17.744], [-6.059, -10.425, 17.747], [-7.388, -6.432, 17.741], [-8.029, -4.412, 17.772], [-1.361, -0.397, 17.786], [-6.729, -8.417, 17.772], [-5.146, -2.565, 18.009], [-10.534, -10.576, 17.989], [-3.837, -6.567, 18.016], [-2.723, -1.879, 18.052], [-8.112, -9.899, 18.013], [-9.414, -5.891, 18.031], [-1.578, -3.741, 19.07], [-6.962, -11.746, 19.071], [-8.294, -7.754, 19.066], [-7.171, -3.064, 19.104], [-4.524, -11.078, 19.111], [-5.851, -7.075, 19.096], [-2.961, -5.227, 19.339], [-4.326, -1.201, 19.329], [-9.685, -9.231, 19.313], [-10.325, -7.22, 19.353], [-3.622, -3.215, 19.364], [-9.003, -11.22, 19.352], [-7.452, -5.367, 19.59], [-0.772, -1.361, 19.599], [-6.138, -9.372, 19.581], [-4.999, -4.689, 19.618], [-6.359, -0.681, 19.616], [-3.696, -8.695, 19.605], [-3.879, -6.552, 20.634], [-5.227, -2.536, 20.624], [-10.587, -10.558, 20.622], [-9.435, -5.883, 20.656], [-2.782, -1.849, 20.66], [-8.14, -9.872, 20.63], [-5.274, -8.045, 20.91], [-6.611, -4.044, 20.916], [-7.915, -0.043, 20.929], [-4.626, -9.968, 20.94], [-5.946, -5.998, 20.922], [-7.255, -1.973, 20.953]]}, "structure_relaxed_in_r2scan": {"lattice_angstrom": [[-8.015, 0.0, 0.0], [-4.007, -12.022, 0.0], [2.127, 2.376, 37.02]], "species": ["Ni", "Ni", "Ni", "Ni", "Ni", "Ni", "Ni", "Ni", "Ni", "Ni", "Ni", "Ni", "B", "B", "B", "B", "B", "B", "Ni", "Ni", "Ni", "Ni", "Ni", "Ni", "Ni", "Ni", "Ni", "Ni", "Ni", "B", "B", "Ni", "B", "Ni", "Zn", "Ni", "Zn", "Ni", "Ni", "Ni", "Se", "Se", "Se", "Se", "Se", "Se", "Zn", "Zn", "Zn", "Zn", "Se", "Se", "Se", "Se", "Se", "Se", "Zn", "Zn", "Zn", "Zn", "Zn", "Zn", "Se", "Se", "Se", "Se", "Se", "Se", "Zn", "Zn", "Zn", "Zn", "Zn", "Zn", "Se", "Se", "Se", "Se", "Se", "Se", "Zn", "Zn", "Zn", "Zn", "Zn", "Zn", "Se", "Se", "Se", "Se", "Se", "Se", "Zn", "Zn", "Zn", "Zn", "Zn", "Zn", "Se", "Se", "Se", "Se", "Se", "Se", "Zn", "Zn", "Zn", "Zn", "Zn", "Zn", "Se", "Se", "Se", "Se", "Se", "Se", "Zn", "Zn", "Zn", "Zn", "Zn", "Zn", "Se", "Se", "Se", "Se", "Se", "Se", "Zn", "Zn", "Zn", "Zn", "Zn", "Zn", "Se", "Se", "Se", "Se", "Se", "Se", "Ni", "Ni", "Ni", "Ni", "Ni", "B", "B", "B", "Ni", "Ni", "Ni", "Ni", "Ni", "Ni", "Ni", "Ni", "Ni", "Ni", "Ni", "Ni", "B", "B", "B", "B", "B", "B", "Ni", "Ni", "Ni", "Ni", "Ni", "Ni", "Ni", "Ni", "Ni", "Ni", "Ni", "Ni", "B", "B", "B", "B", "B", "B", "Ni", "Ni", "Ni", "Ni", "Ni", "Ni", "Ni", "Ni", "Ni", "Ni", "Ni", "Ni", "B", "B", "B", "B", "B", "B", "Ni", "Ni", "Ni", "Ni", "Ni", "Ni", "Ni", "Ni", "Ni", "Ni", "Ni", "Ni", "B", "B", "B", "B", "B", "B", "Ni", "Ni", "Ni", "Ni", "Ni", "Ni", "Ni", "Ni", "Ni", "Ni", "Ni", "Ni", "B", "B", "B", "B", "B", "B"], "cartesian_positions_angstrom": [[-9.432, -9.858, -15.824], [-4.078, -1.842, -15.817], [-3.855, -10.55, -15.852], [-2.734, -5.866, -15.797], [-5.132, -6.535, -15.837], [-6.525, -2.524, -15.828], [-7.183, -7.017, -14.861], [-5.888, -11.019, -14.79], [-2.901, -3.693, -14.74], [-8.547, -3.054, -14.722], [-8.301, -11.702, -14.739], [-9.593, -7.727, -14.656], [-5.713, -1.092, -14.56], [-10.971, -9.208, -14.54], [-3.577, -7.278, -14.529], [-4.979, -3.234, -14.518], [-4.346, -5.104, -14.525], [-10.336, -11.222, -14.519], [-7.503, -9.317, -14.336], [-8.813, -5.358, -14.306], [-2.14, -1.278, -14.328], [-4.94, -8.662, -14.278], [-6.354, -4.664, -14.257], [-7.687, -0.657, -14.293], [-4.237, -1.779, -13.362], [-2.854, -5.92, -13.3], [-6.542, -2.459, -13.282], [-9.531, -9.893, -13.252], [-3.851, -10.544, -13.254], [-5.198, -11.998, -13.174], [-6.459, -7.966, -13.208], [-5.185, -6.484, -13.207], [-7.264, -6.081, -13.073], [-4.443, -4.074, -12.634], [-1.966, -3.196, -12.566], [-8.217, -7.79, -12.495], [-7.324, -11.786, -12.475], [-7.827, -4.265, -12.369], [-6.059, -9.678, -12.268], [-4.852, -11.966, -11.297], [-7.841, -2.118, -11.352], [-8.256, -9.818, -11.23], [-4.076, -5.918, -11.208], [-3.931, -2.254, -11.166], [-3.972, -9.785, -11.16], [-8.163, -6.035, -10.964], [-6.113, -9.946, -9.674], [-6.064, -5.998, -9.685], [-5.992, -2.016, -9.623], [-2.172, -5.996, -9.361], [-1.917, -0.095, -8.723], [-9.976, -11.892, -8.636], [-10.074, -8.178, -8.51], [-2.027, -3.814, -8.515], [-6.043, -7.981, -8.324], [-6.017, -4.023, -8.314], [-11.964, -12.016, -7.224], [-3.996, -0.018, -7.239], [-8.143, -3.991, -7.026], [-8.17, -8.023, -7.026], [-3.93, -8.043, -7.003], [-3.902, -3.985, -7.01], [-8.028, -6.009, -5.63], [-8.017, -1.956, -5.667], [-4.005, -6.012, -5.625], [-3.996, -1.95, -5.661], [-8.007, -10.067, -5.678], [-4.009, -10.072, -5.654], [-6.011, -10.018, -4.25], [-6.011, -6.011, -4.25], [-10.018, -10.018, -4.25], [-2.004, -6.011, -4.25], [-2.004, -2.004, -4.25], [-6.011, -2.004, -4.25], [-6.011, -8.014, -2.834], [-6.011, -4.007, -2.834], [-10.018, -8.014, -2.834], [-2.004, -4.007, -2.834], [-2.004, 0.0, -2.834], [-6.011, 0.0, -2.834], [0.0, 0.0, -1.417], [-4.007, -8.014, -1.417], [-4.007, 0.0, -1.417], [-8.014, -8.014, -1.417], [-8.014, -4.007, -1.417], [-4.007, -4.007, -1.417], [-4.007, -10.018, 0.0], [-4.007, -6.011, 0.0], [-8.014, -10.018, 0.0], [-8.014, -6.011, 0.0], [-8.014, -2.004, 0.0], [-4.007, -2.004, 0.0], [-6.011, -2.004, 1.417], [-10.018, -10.018, 1.417], [-2.004, -2.004, 1.417], [-6.011, -10.018, 1.417], [-6.011, -6.011, 1.417], [-2.004, -6.011, 1.417], [-6.011, 0.0, 2.834], [-10.018, -8.014, 2.834], [-2.004, 0.0, 2.834], [-6.011, -8.014, 2.834], [-6.011, -4.007, 2.834], [-2.004, -4.007, 2.834], [-4.007, -4.007, 4.25], [-4.007, 0.0, 4.25], [-8.014, -4.007, 4.25], [0.0, 0.0, 4.25], [-4.007, -8.014, 4.25], [-8.014, -8.014, 4.25], [-4.001, -1.993, 5.685], [-8.016, -10.018, 5.688], [-8.019, -2.001, 5.675], [-4.01, -10.022, 5.665], [-4.02, -6.015, 5.673], [-8.026, -6.018, 5.698], [-10.034, -10.025, 7.069], [-6.015, -1.989, 7.069], [-6.001, -10.015, 7.074], [-6.01, -6.035, 7.091], [-1.995, -1.996, 7.089], [-2.033, -6.02, 7.086], [-6.056, -4.0, 8.471], [-2.069, -4.006, 8.508], [-10.027, -8.04, 8.515], [-5.956, -8.044, 8.539], [-5.99, -12.003, 8.527], [-10.051, -12.013, 8.53], [-4.086, -3.835, 9.887], [-8.027, -8.119, 9.902], [-8.051, -4.063, 9.899], [-8.012, -11.986, 9.895], [-3.981, -8.009, 9.972], [-8.015, -0.041, 10.001], [-7.774, -6.087, 11.183], [-8.593, -2.053, 11.297], [-7.746, -10.044, 11.306], [-4.611, -1.92, 11.351], [-3.661, -5.915, 11.432], [-11.21, -10.335, 11.833], [-3.718, -8.128, 12.427], [-6.642, -2.369, 12.473], [-5.773, -6.207, 12.502], [-4.614, -4.034, 12.566], [-1.934, -3.767, 12.876], [-4.684, -9.867, 13.179], [-6.442, -4.158, 13.245], [-5.415, -8.031, 13.296], [-6.681, -9.547, 13.27], [-9.006, -10.119, 13.283], [-7.969, -5.499, 13.362], [-2.263, -6.159, 13.337], [-1.184, -1.422, 13.455], [-3.585, -1.996, 13.416], [-7.995, -3.327, 14.33], [-5.492, -11.287, 14.384], [-6.883, -7.375, 14.404], [-11.086, -10.708, 14.35], [-4.311, -6.697, 14.431], [-5.558, -2.71, 14.526], [-9.474, -4.767, 14.584], [-8.26, -8.777, 14.589], [-2.825, -0.682, 14.618], [-8.864, -6.883, 14.616], [-7.503, -10.894, 14.615], [-2.089, -2.796, 14.626], [-10.269, -8.311, 14.727], [-4.898, -0.282, 14.771], [-3.514, -4.288, 14.812], [-7.217, -1.01, 14.882], [-5.922, -5.018, 14.936], [-4.65, -8.979, 14.947], [-9.089, -10.157, 15.856], [-1.265, -1.431, 15.931], [-7.974, -5.476, 15.924], [-3.678, -2.113, 15.91], [-6.691, -9.482, 15.921], [-2.368, -6.159, 15.89], [-10.457, -11.652, 16.127], [-3.751, -7.622, 16.195], [-5.028, -3.682, 16.221], [-5.74, -1.569, 16.207], [-11.087, -9.649, 16.16], [-4.389, -5.606, 16.206], [-6.916, -11.779, 16.478], [-8.275, -7.771, 16.449], [-1.545, -3.747, 16.414], [-4.466, -11.113, 16.467], [-5.812, -7.093, 16.48], [-7.116, -3.089, 16.486], [-7.324, -0.935, 17.498], [-4.681, -8.957, 17.48], [-5.984, -4.951, 17.514], [-4.903, -0.256, 17.519], [-10.264, -8.278, 17.494], [-3.526, -4.264, 17.52], [-8.704, -2.403, 17.752], [-6.051, -10.43, 17.753], [-7.388, -6.418, 17.751], [-8.025, -4.413, 17.773], [-1.353, -0.402, 17.79], [-6.714, -8.426, 17.775], [-5.156, -2.562, 18.016], [-10.522, -10.576, 17.986], [-3.834, -6.564, 18.02], [-2.722, -1.884, 18.049], [-8.101, -9.902, 18.015], [-9.413, -5.887, 18.033], [-1.575, -3.737, 19.073], [-6.953, -11.748, 19.078], [-8.29, -7.75, 19.061], [-7.171, -3.062, 19.103], [-4.508, -11.084, 19.102], [-5.849, -7.072, 19.094], [-2.961, -5.221, 19.341], [-4.319, -1.204, 19.336], [-9.675, -9.232, 19.317], [-10.316, -7.22, 19.348], [-3.618, -3.208, 19.362], [-8.992, -11.225, 19.355], [-7.443, -5.363, 19.6], [-0.767, -1.363, 19.61], [-6.12, -9.372, 19.58], [-4.995, -4.684, 19.622], [-6.358, -0.683, 19.614], [-3.688, -8.695, 19.601], [-3.87, -6.552, 20.644], [-5.214, -2.529, 20.644], [-10.566, -10.561, 20.635], [-9.427, -5.881, 20.662], [-2.778, -1.846, 20.662], [-8.125, -9.868, 20.629], [-5.274, -8.03, 20.898], [-6.622, -4.013, 20.919], [-7.9, -0.043, 20.924], [-4.601, -9.977, 20.924], [-5.93, -6.005, 20.916], [-7.241, -1.981, 20.954]]}}, {"contact_face": "(101)", "contact_strains_percent": [5.4, -4.6], "area_angstrom2": 96.3, "formula": "B43Ni96Se54Zn45", "electron_barrier_eV": 1.64, "hole_barrier_eV": 0.65, "interface_energy_J_per_m2": 1.77, "rough_electron_barriers_at_the_semiconductors_upper_and_lower_faces_from_the_field_in_its_middle_eV": [1.59, 1.69], "k_mesh": [4, 2, 1], "largest_force_eV_per_angstrom": 0.066, "relaxation_settled": true, "thickest_mixed_layer_angstrom": 0.0, "contact_atoms": 139, "contact_atoms_over_3.6_angstrom_from_the_semiconductors": 86, "structure_from_the_learned_potential": {"lattice_angstrom": [[-8.015, 0.0, 0.0], [-4.007, -12.022, 0.0], [3.631, 3.561, 37.171]], "species": ["Ni", "Ni", "Ni", "Ni", "Ni", "Ni", "Ni", "Ni", "Ni", "Ni", "Ni", "Ni", "B", "B", "B", "B", "B", "B", "Ni", "Ni", "Ni", "Ni", "Ni", "Ni", "Ni", "Ni", "Ni", "B", "B", "Ni", "B", "B", "Ni", "Ni", "Ni", "Ni", "Ni", "Ni", "Ni", "Ni", "Se", "Se", "Se", "Se", "Se", "Se", "Zn", "Zn", "Zn", "Zn", "Se", "Se", "Se", "Se", "Se", "Se", "Zn", "Zn", "Zn", "Zn", "Zn", "Zn", "Se", "Se", "Se", "Se", "Se", "Se", "Zn", "Zn", "Zn", "Zn", "Zn", "Zn", "Se", "Se", "Se", "Se", "Se", "Se", "Zn", "Zn", "Zn", "Zn", "Zn", "Zn", "Se", "Se", "Se", "Se", "Se", "Se", "Zn", "Zn", "Zn", "Zn", "Zn", "Zn", "Se", "Se", "Se", "Se", "Se", "Se", "Zn", "Zn", "Zn", "Zn", "Zn", "Zn", "Se", "Se", "Se", "Se", "Se", "Se", "Zn", "Zn", "Zn", "Zn", "Zn", "Zn", "Se", "Se", "Se", "Se", "Se", "Se", "Zn", "Zn", "Zn", "Zn", "Se", "Se", "Se", "Se", "Se", "Se", "Zn", "Ni", "Ni", "Ni", "Ni", "Ni", "Ni", "Ni", "Ni", "B", "B", "Ni", "Ni", "B", "Ni", "Ni", "Ni", "Ni", "Ni", "Ni", "Ni", "Ni", "B", "B", "B", "B", "B", "B", "Ni", "Ni", "Ni", "Ni", "Ni", "Ni", "Ni", "Ni", "Ni", "Ni", "Ni", "Ni", "B", "B", "B", "B", "B", "B", "Ni", "Ni", "Ni", "Ni", "Ni", "Ni", "Ni", "Ni", "Ni", "Ni", "Ni", "Ni", "B", "B", "B", "B", "B", "B", "Ni", "Ni", "Ni", "Ni", "Ni", "Ni", "Ni", "Ni", "Ni", "Ni", "Ni", "Ni", "B", "B", "B", "B", "B", "B", "Ni", "Ni", "Ni", "Ni", "Ni", "Ni", "Ni", "Ni", "Ni", "Ni", "Ni", "Ni", "B", "B", "B", "B", "B", "B"], "cartesian_positions_angstrom": [[-0.29, -0.83, -16.047], [-2.961, -8.86, -16.005], [-4.94, -2.813, -16.031], [-6.31, -6.846, -16.0], [-1.595, -4.82, -15.994], [-7.652, -10.854, -16.019], [-6.273, -1.178, -14.979], [-4.266, -7.217, -14.93], [-8.968, -9.239, -14.899], [-5.608, -11.229, -14.96], [-2.916, -3.19, -14.923], [-7.599, -5.2, -14.889], [-3.115, -5.323, -14.678], [-7.832, -7.32, -14.637], [-6.463, -3.279, -14.68], [-4.486, -9.362, -14.666], [-9.17, -11.327, -14.615], [-1.806, -1.31, -14.672], [-6.499, -8.874, -14.432], [-3.797, -0.835, -14.459], [-8.461, -2.804, -14.375], [-9.78, -6.832, -14.327], [-5.126, -4.792, -14.394], [-11.117, -10.858, -14.361], [-6.277, -6.736, -13.349], [-7.659, -10.744, -13.337], [-1.665, -4.634, -13.118], [-6.824, -2.039, -13.266], [-4.98, -8.171, -13.276], [-4.873, -2.644, -13.246], [-2.255, -0.085, -13.292], [-3.529, -4.108, -13.249], [-3.114, -8.673, -13.134], [-0.335, -0.679, -13.061], [-8.314, -8.137, -12.831], [-5.749, -0.296, -12.803], [-3.786, -6.104, -12.8], [-6.926, -4.038, -12.827], [-5.188, -10.212, -12.801], [-2.447, -2.108, -12.753], [-9.812, -6.736, -11.872], [-11.21, -10.718, -11.812], [-5.672, -5.482, -11.585], [-8.534, -2.796, -11.692], [-7.767, -9.755, -11.276], [-4.314, -1.505, -11.245], [-6.098, -9.872, -9.551], [-2.321, -2.068, -9.727], [-9.772, -9.973, -9.752], [-5.754, -2.136, -9.4], [-2.126, -4.131, -8.618], [-5.94, -12.024, -8.508], [-5.913, -7.812, -8.524], [-9.979, -7.941, -8.576], [-6.119, -4.194, -8.466], [-5.989, 0.023, -8.406], [-7.971, -7.984, -7.184], [-8.162, -4.0, -7.16], [-4.06, -4.06, -7.13], [-3.93, -8.023, -7.143], [-7.96, -12.011, -6.986], [-3.986, -12.02, -6.968], [-8.031, -6.003, -5.684], [-8.028, -2.031, -5.66], [-4.001, -6.032, -5.655], [-4.005, -2.033, -5.67], [-7.998, -9.978, -5.671], [-4.005, -9.995, -5.65], [-6.011, -10.018, -4.25], [-6.011, -6.011, -4.25], [-10.018, -10.018, -4.25], [-2.004, -6.011, -4.25], [-2.004, -2.004, -4.25], [-6.011, -2.004, -4.25], [-6.011, -8.014, -2.834], [-6.011, -4.007, -2.834], [-10.018, -8.014, -2.834], [-2.004, -4.007, -2.834], [-2.004, 0.0, -2.834], [-6.011, 0.0, -2.834], [0.0, 0.0, -1.417], [-4.007, -8.014, -1.417], [-4.007, 0.0, -1.417], [-8.014, -8.014, -1.417], [-8.014, -4.007, -1.417], [-4.007, -4.007, -1.417], [-4.007, -10.018, 0.0], [-4.007, -6.011, 0.0], [-8.014, -10.018, 0.0], [-8.014, -6.011, 0.0], [-8.014, -2.004, 0.0], [-4.007, -2.004, 0.0], [-6.011, -2.004, 1.417], [-10.018, -10.018, 1.417], [-2.004, -2.004, 1.417], [-6.011, -10.018, 1.417], [-6.011, -6.011, 1.417], [-2.004, -6.011, 1.417], [-6.011, 0.0, 2.834], [-10.018, -8.014, 2.834], [-2.004, 0.0, 2.834], [-6.011, -8.014, 2.834], [-6.011, -4.007, 2.834], [-2.004, -4.007, 2.834], [-4.007, -4.007, 4.25], [-4.007, 0.0, 4.25], [-8.014, -4.007, 4.25], [0.0, 0.0, 4.25], [-4.007, -8.014, 4.25], [-8.014, -8.014, 4.25], [-4.082, -2.015, 5.691], [-8.018, -10.017, 5.653], [-8.046, -2.011, 5.646], [-3.992, -10.019, 5.631], [-3.981, -5.996, 5.69], [-7.988, -6.009, 5.669], [-5.993, -10.06, 7.06], [-2.037, -1.969, 7.07], [-10.024, -9.996, 7.101], [-6.002, -6.188, 7.091], [-1.959, -5.986, 7.131], [-6.104, -1.867, 7.126], [-10.323, -11.948, 8.547], [-5.655, -8.104, 8.5], [-1.953, -0.011, 8.494], [-9.994, -7.985, 8.525], [-1.804, -3.946, 8.512], [-6.185, -4.078, 8.581], [-7.82, -8.294, 9.319], [-4.126, -0.078, 9.374], [-3.957, -3.778, 9.304], [-6.733, -3.834, 10.955], [-4.797, -2.003, 11.066], [-7.899, -10.154, 11.144], [-3.185, -8.415, 11.514], [-0.792, -0.886, 11.541], [-6.874, -6.849, 11.671], [-2.293, -5.02, 11.746], [-5.207, -9.786, 12.03], [-3.617, -3.378, 12.634], [-6.529, -11.698, 12.573], [-6.882, -1.65, 12.59], [-8.226, -5.304, 12.622], [-9.724, -9.787, 12.59], [-4.981, -7.489, 12.68], [-1.042, -2.966, 12.933], [-5.698, -5.008, 13.066], [-2.531, -1.632, 13.116], [-7.114, -3.634, 13.108], [-3.714, -11.291, 13.05], [-7.192, -8.919, 13.041], [-9.843, -11.697, 13.129], [-2.37, -6.927, 13.121], [-4.479, -1.095, 13.203], [-3.602, -8.942, 14.105], [-2.241, -4.798, 14.225], [-8.263, -10.879, 14.208], [-0.954, -0.906, 14.252], [-6.936, -6.84, 14.219], [-5.586, -2.937, 14.3], [-4.225, -4.429, 14.413], [-7.583, -2.415, 14.482], [-5.588, -8.4, 14.415], [-8.908, -6.374, 14.474], [-2.931, -0.376, 14.504], [-10.28, -10.425, 14.491], [-5.788, -10.473, 14.62], [-9.154, -8.491, 14.664], [-4.428, -6.462, 14.734], [-6.483, -0.59, 14.794], [-3.118, -2.519, 14.838], [-7.772, -4.479, 14.82], [-7.114, -8.884, 15.764], [-3.796, -10.917, 15.798], [-2.418, -6.873, 15.808], [-4.44, -0.866, 15.863], [-5.745, -4.885, 15.875], [-1.084, -2.866, 15.888], [-4.639, -2.958, 16.191], [-9.324, -4.983, 16.103], [-5.95, -6.978, 16.047], [-10.632, -9.005, 15.984], [-7.275, -10.976, 16.047], [-7.996, -0.983, 16.147], [-3.268, -4.478, 16.38], [-7.932, -6.474, 16.357], [-4.578, -8.489, 16.279], [-9.266, -10.478, 16.356], [-1.932, -0.453, 16.386], [-6.61, -2.472, 16.43], [-3.054, -2.293, 17.453], [-7.741, -4.311, 17.452], [-4.396, -6.328, 17.418], [-9.071, -8.303, 17.391], [-5.729, -10.287, 17.386], [-6.401, -0.273, 17.424], [-5.029, -1.764, 17.725], [-1.69, -3.794, 17.711], [-6.36, -5.805, 17.675], [-3.016, -7.806, 17.636], [-7.695, -9.787, 17.642], [-4.365, -11.778, 17.7], [-5.234, -3.887, 17.979], [-1.894, -5.898, 17.938], [-6.559, -7.9, 17.895], [-3.219, -9.883, 17.89], [-7.886, -11.877, 17.936], [-0.552, -1.87, 17.982], [-3.209, -4.28, 19.064], [-7.874, -6.293, 19.045], [-4.538, -8.279, 19.023], [-9.221, -10.283, 19.023], [-1.883, -0.263, 19.062], [-6.549, -2.267, 19.084], [-6.753, -4.361, 19.347], [-3.415, -6.378, 19.312], [-8.079, -8.376, 19.28], [-4.736, -10.395, 19.259], [-5.404, -0.364, 19.298], [-2.076, -2.369, 19.339], [-5.38, -5.859, 19.571], [-10.042, -7.87, 19.545], [-6.708, -9.863, 19.542], [-11.379, -11.884, 19.57], [-4.039, -1.851, 19.594], [-8.711, -3.861, 19.596], [-5.183, -3.677, 20.663], [-1.839, -5.706, 20.601], [-6.506, -7.691, 20.632], [-3.157, -9.703, 20.576], [-7.84, -11.681, 20.623], [-0.504, -1.681, 20.633], [-7.124, -3.155, 20.958], [-3.837, -5.2, 20.893], [-8.452, -7.17, 20.925], [-5.127, -9.201, 20.82], [-9.796, -11.18, 20.891], [-2.487, -1.171, 20.922]]}, "structure_relaxed_in_r2scan": {"lattice_angstrom": [[-8.015, 0.0, 0.0], [-4.007, -12.022, 0.0], [3.613, 3.493, 37.139]], "species": ["Ni", "Ni", "Ni", "Ni", "Ni", "Ni", "Ni", "Ni", "Ni", "Ni", "Ni", "Ni", "B", "B", "B", "B", "B", "B", "Ni", "Ni", "Ni", "Ni", "Ni", "Ni", "Ni", "Ni", "Ni", "B", "B", "Ni", "B", "B", "Ni", "Ni", "Ni", "Ni", "Ni", "Ni", "Ni", "Ni", "Se", "Se", "Se", "Se", "Se", "Se", "Zn", "Zn", "Zn", "Zn", "Se", "Se", "Se", "Se", "Se", "Se", "Zn", "Zn", "Zn", "Zn", "Zn", "Zn", "Se", "Se", "Se", "Se", "Se", "Se", "Zn", "Zn", "Zn", "Zn", "Zn", "Zn", "Se", "Se", "Se", "Se", "Se", "Se", "Zn", "Zn", "Zn", "Zn", "Zn", "Zn", "Se", "Se", "Se", "Se", "Se", "Se", "Zn", "Zn", "Zn", "Zn", "Zn", "Zn", "Se", "Se", "Se", "Se", "Se", "Se", "Zn", "Zn", "Zn", "Zn", "Zn", "Zn", "Se", "Se", "Se", "Se", "Se", "Se", "Zn", "Zn", "Zn", "Zn", "Zn", "Zn", "Se", "Se", "Se", "Se", "Se", "Se", "Zn", "Zn", "Zn", "Zn", "Se", "Se", "Se", "Se", "Se", "Se", "Zn", "Ni", "Ni", "Ni", "Ni", "Ni", "Ni", "Ni", "Ni", "B", "B", "Ni", "Ni", "B", "Ni", "Ni", "Ni", "Ni", "Ni", "Ni", "Ni", "Ni", "B", "B", "B", "B", "B", "B", "Ni", "Ni", "Ni", "Ni", "Ni", "Ni", "Ni", "Ni", "Ni", "Ni", "Ni", "Ni", "B", "B", "B", "B", "B", "B", "Ni", "Ni", "Ni", "Ni", "Ni", "Ni", "Ni", "Ni", "Ni", "Ni", "Ni", "Ni", "B", "B", "B", "B", "B", "B", "Ni", "Ni", "Ni", "Ni", "Ni", "Ni", "Ni", "Ni", "Ni", "Ni", "Ni", "Ni", "B", "B", "B", "B", "B", "B", "Ni", "Ni", "Ni", "Ni", "Ni", "Ni", "Ni", "Ni", "Ni", "Ni", "Ni", "Ni", "B", "B", "B", "B", "B", "B"], "cartesian_positions_angstrom": [[-0.279, -0.811, -16.029], [-2.953, -8.824, -15.975], [-4.944, -2.786, -16.006], [-6.299, -6.815, -15.994], [-1.593, -4.806, -15.969], [-7.638, -10.806, -16.011], [-6.289, -1.169, -14.954], [-4.271, -7.192, -14.887], [-8.975, -9.241, -14.858], [-5.614, -11.242, -14.949], [-2.917, -3.167, -14.93], [-7.601, -5.203, -14.86], [-3.122, -5.325, -14.657], [-7.84, -7.341, -14.661], [-6.479, -3.288, -14.665], [-4.499, -9.378, -14.671], [-9.174, -11.338, -14.629], [-1.811, -1.325, -14.668], [-6.508, -8.893, -14.428], [-3.806, -0.848, -14.435], [-8.471, -2.819, -14.363], [-9.789, -6.858, -14.326], [-5.137, -4.789, -14.372], [-11.123, -10.847, -14.337], [-6.28, -6.749, -13.364], [-7.654, -10.752, -13.338], [-1.697, -4.669, -13.185], [-6.85, -2.054, -13.242], [-4.993, -8.184, -13.286], [-4.909, -2.634, -13.239], [-2.266, -0.09, -13.278], [-3.535, -4.075, -13.252], [-3.116, -8.657, -13.096], [-0.354, -0.674, -13.072], [-8.298, -8.131, -12.828], [-5.752, -0.28, -12.795], [-3.807, -6.051, -12.756], [-6.967, -4.069, -12.792], [-5.174, -10.2, -12.806], [-2.44, -2.146, -12.732], [-9.865, -6.804, -11.874], [-11.206, -10.723, -11.799], [-5.737, -5.544, -11.556], [-8.447, -2.692, -11.639], [-7.741, -9.774, -11.288], [-4.312, -1.498, -11.263], [-6.078, -9.88, -9.534], [-2.318, -2.073, -9.698], [-9.74, -9.988, -9.72], [-5.769, -2.141, -9.403], [-2.109, -4.152, -8.64], [-5.95, -12.028, -8.502], [-5.908, -7.8, -8.553], [-9.968, -7.935, -8.598], [-6.103, -4.214, -8.496], [-5.992, 0.014, -8.4], [-7.959, -7.974, -7.19], [-8.15, -4.011, -7.167], [-4.048, -4.067, -7.14], [-3.934, -8.017, -7.153], [-7.963, -12.014, -6.966], [-3.994, -12.024, -6.953], [-8.029, -6.005, -5.686], [-8.025, -2.041, -5.666], [-3.996, -6.032, -5.664], [-4.004, -2.043, -5.674], [-7.998, -9.971, -5.675], [-4.003, -9.99, -5.658], [-6.011, -10.018, -4.25], [-6.011, -6.011, -4.25], [-10.018, -10.018, -4.25], [-2.004, -6.011, -4.25], [-2.004, -2.004, -4.25], [-6.011, -2.004, -4.25], [-6.011, -8.014, -2.834], [-6.011, -4.007, -2.834], [-10.018, -8.014, -2.834], [-2.004, -4.007, -2.834], [-2.004, 0.0, -2.834], [-6.011, 0.0, -2.834], [0.0, 0.0, -1.417], [-4.007, -8.014, -1.417], [-4.007, 0.0, -1.417], [-8.014, -8.014, -1.417], [-8.014, -4.007, -1.417], [-4.007, -4.007, -1.417], [-4.007, -10.018, 0.0], [-4.007, -6.011, 0.0], [-8.014, -10.018, 0.0], [-8.014, -6.011, 0.0], [-8.014, -2.004, 0.0], [-4.007, -2.004, 0.0], [-6.011, -2.004, 1.417], [-10.018, -10.018, 1.417], [-2.004, -2.004, 1.417], [-6.011, -10.018, 1.417], [-6.011, -6.011, 1.417], [-2.004, -6.011, 1.417], [-6.011, 0.0, 2.834], [-10.018, -8.014, 2.834], [-2.004, 0.0, 2.834], [-6.011, -8.014, 2.834], [-6.011, -4.007, 2.834], [-2.004, -4.007, 2.834], [-4.007, -4.007, 4.25], [-4.007, 0.0, 4.25], [-8.014, -4.007, 4.25], [0.0, 0.0, 4.25], [-4.007, -8.014, 4.25], [-8.014, -8.014, 4.25], [-4.081, -2.014, 5.702], [-8.022, -10.018, 5.666], [-8.051, -2.009, 5.646], [-3.996, -10.019, 5.635], [-3.986, -5.997, 5.696], [-7.993, -6.012, 5.672], [-5.995, -10.064, 7.054], [-2.034, -1.962, 7.063], [-10.033, -10.005, 7.094], [-6.01, -6.21, 7.075], [-1.962, -5.985, 7.118], [-6.11, -1.835, 7.104], [-10.333, -11.946, 8.56], [-5.659, -8.112, 8.516], [-1.946, -0.012, 8.509], [-10.017, -7.985, 8.534], [-1.807, -3.947, 8.524], [-6.249, -4.079, 8.59], [-7.839, -8.318, 9.277], [-4.129, -0.072, 9.349], [-4.003, -3.827, 9.135], [-6.7, -3.818, 10.988], [-4.826, -1.981, 11.102], [-7.891, -10.139, 11.164], [-3.163, -8.362, 11.506], [-0.823, -0.871, 11.569], [-6.865, -6.822, 11.702], [-2.281, -4.965, 11.766], [-5.168, -9.774, 11.965], [-3.632, -3.356, 12.65], [-6.524, -11.638, 12.59], [-6.851, -1.623, 12.56], [-8.224, -5.282, 12.642], [-9.721, -9.768, 12.582], [-4.965, -7.489, 12.686], [-1.023, -2.941, 12.938], [-5.704, -4.982, 13.082], [-2.527, -1.595, 13.134], [-7.109, -3.606, 13.141], [-3.708, -11.258, 13.071], [-7.116, -8.936, 13.073], [-9.836, -11.669, 13.132], [-2.349, -6.899, 13.141], [-4.462, -1.051, 13.214], [-3.574, -8.91, 14.117], [-2.223, -4.77, 14.23], [-8.264, -10.851, 14.222], [-0.941, -0.887, 14.255], [-6.935, -6.823, 14.213], [-5.567, -2.903, 14.302], [-4.208, -4.391, 14.451], [-7.564, -2.386, 14.501], [-5.559, -8.364, 14.449], [-8.892, -6.332, 14.509], [-2.914, -0.338, 14.529], [-10.268, -10.401, 14.507], [-5.772, -10.466, 14.634], [-9.146, -8.485, 14.657], [-4.408, -6.435, 14.709], [-6.476, -0.569, 14.792], [-3.103, -2.509, 14.84], [-7.747, -4.464, 14.836], [-7.111, -8.879, 15.772], [-3.785, -10.904, 15.804], [-2.418, -6.87, 15.811], [-4.436, -0.87, 15.867], [-5.736, -4.898, 15.878], [-1.08, -2.857, 15.882], [-4.634, -2.987, 16.18], [-9.311, -5.0, 16.102], [-5.935, -7.008, 16.029], [-10.622, -9.014, 16.003], [-7.272, -10.984, 16.058], [-7.991, -0.988, 16.149], [-3.25, -4.481, 16.382], [-7.909, -6.472, 16.364], [-4.563, -8.486, 16.294], [-9.264, -10.484, 16.369], [-1.928, -0.459, 16.391], [-6.6, -2.472, 16.425], [-3.058, -2.298, 17.446], [-7.74, -4.306, 17.443], [-4.397, -6.324, 17.412], [-9.075, -8.303, 17.378], [-5.731, -10.291, 17.386], [-6.407, -0.283, 17.42], [-5.026, -1.759, 17.725], [-1.683, -3.784, 17.713], [-6.352, -5.785, 17.696], [-3.014, -7.785, 17.662], [-7.691, -9.773, 17.647], [-4.36, -11.771, 17.699], [-5.226, -3.89, 17.975], [-1.88, -5.906, 17.935], [-6.555, -7.898, 17.895], [-3.22, -9.889, 17.893], [-7.886, -11.888, 17.937], [-0.55, -1.881, 17.976], [-3.218, -4.313, 19.05], [-7.883, -6.312, 19.039], [-4.555, -8.308, 19.015], [-9.23, -10.301, 19.008], [-1.886, -0.29, 19.056], [-6.557, -2.289, 19.074], [-6.763, -4.412, 19.321], [-3.423, -6.429, 19.28], [-8.087, -8.416, 19.262], [-4.744, -10.427, 19.264], [-5.411, -0.403, 19.295], [-2.083, -2.414, 19.318], [-5.386, -5.888, 19.571], [-10.041, -7.899, 19.546], [-6.71, -9.887, 19.538], [-11.38, -11.905, 19.568], [-4.041, -1.884, 19.59], [-8.713, -3.889, 19.596], [-5.203, -3.706, 20.634], [-1.856, -5.734, 20.587], [-6.531, -7.72, 20.623], [-3.176, -9.726, 20.57], [-7.851, -11.71, 20.606], [-0.518, -1.712, 20.626], [-7.141, -3.178, 20.939], [-3.852, -5.198, 20.888], [-8.469, -7.185, 20.912], [-5.141, -9.203, 20.831], [-9.803, -11.198, 20.868], [-2.501, -1.186, 20.912]]}}], "notes_on_the_results": {"notes": ["in cells 2 and 3 the two interfaces together are rich in the semiconductor's anions, as the search could choose among a face's endings and add atoms; a real contact with fewer to draw on could have another barrier", "the search could add or remove atoms at the chemical potentials given, as if from a reservoir, and the interface energy includes what that gained; had the two crystals been their only source, with pure elements left over, the same cells would give 2.41 J/m², or less if those elements reacted in turn", "the calculated gap is 0.2 to 0.4 eV narrower than the measured one"]}, "run_times": ["structure search with the learned potential PET-MAD, 3 runs (238 to 253 atoms): 997 to 1,239 s each on 16 vCPUs (AMD EPYC, Intel Xeon).", "r²SCAN relaxation in our DFT code, 3 runs (238 to 253 atoms): 248 to 616 s each on 60 vCPUs (Intel Xeon).", "r²SCAN single point in our DFT code (253 atoms): 1,302 s on 60 vCPUs (AMD EPYC).", "r²SCAN single point in our DFT code, 2 runs (238 atoms): 211 to 234 s each on 60 vCPUs (AMD EPYC)."]}